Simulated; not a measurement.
{"formula": "NiGe", "space_group": "Pnma", "property": "optical response and colour of a metal", "method": {"name": "r²SCAN", "program": "dft", "known_error": "In our tests on 21 metals, its reflectance near 633 nm missed the measured one by 4 percentage points in the median, but by 19 to 28 in copper, TiN and AuAl₂, and in an earlier test by 38 in VN."}, "notes": ["The spectrum is that of independent particles, without local fields or spin–orbit coupling. The free electrons' damping isn't calculated, but taken as 0.1 eV. The transitions between bands are smeared by 0.1 eV, and their lifetimes, which would smooth peaks and dips, are left out.", "A reflectance is a flat surface's at normal incidence, and the colour is that of its mirror reflection in daylight. They and ε are means over polarisations. The film is free-standing and has that mean ε, and the sunlight is AM1.5G. The sphere is far smaller than the wavelength, and a value for a range is a mean over photon energy.", "The lowest plasmon is taken as the first energy at which ε₁ rises through zero with an ε₂ under 2, or under 5 if that zero is sharp. The strongest peak of energy loss can lie far higher. Over 8 eV ε₁ often grazes zero, so the plasmon can be many eV wide, and another zero could have counted. Its energy hasn't been tested against measurement."], "values": {"unscreened_plasma_energy_of_free_electrons_eV": 5.13, "least_unscreened_plasma_energy_over_polarisations_eV": 4.61, "polarisation_of_plasmon_and_onset": "along b", "lowest_plasmon_eV": 19.0, "interband_onset_eV": null, "reflectance_percent": {"450 nm": 48, "550 nm": 55, "633 nm": 57, "650 nm": 57}, "permittivity_at_633_nm": {"ε1": 1.2, "ε2": 24}, "interband_ε2": {"0.5 eV": 35, "0.75 eV": 23, "1 eV": 20, "1.25 eV": 23, "1.5 eV": 23, "2 eV": 23, "3 eV": 14, "5 eV": 13}, "colour_CIELAB": {"L*": 79, "a*": 0, "b*": 6, "C*": 6}, "sunlight_absorbed_by_an_opaque_piece_percent": 44, "daylight_through_a_10_nm_film_percent": 21, "width_of_hyperbolic_range_eV": 0.0, "absorption_of_a_small_sphere_in_water_um2_per_um3": {"400 to 700 nm": 14, "700 to 1350 nm": 5.3}, "mean_interband_ε2_from_800_to_2500_nm": 24}, "structure": {"cell": {"a": 5.295, "b": 3.464, "c": 5.794}, "sites": [["Ni", "4c", 0.0053, 0.25, 0.1925], ["Ge", "4c", 0.1904, 0.25, 0.5869]], "relaxed_in": "r²SCAN", "starting_structure": "a measured one from the Crystallography Open Database"}, "ground_state": {"method": "r²SCAN", "program": "dft", "energy_above_hull_meV_per_atom": 0, "magnetic_order": "none"}, "notes_on_the_results": {"notes": ["The free electrons' plasma energy is 5.13 eV (5.2 along a, 5.5 along b and 4.6 along c). The plasmon is given for light polarised along b, where the crystal conducts best. That polarisation's ε₁ first rises through zero at 1.14 eV, but with an ε₂ of 27 that is too damped to count as a plasmon. The lowest zero that is sharp, or has little loss, is the plasmon at 19.00 eV.", "Up to 8 eV, the mean ε₂ of the transitions between bands has local peaks of 27 at 1.7 eV and 19 at 4.2 eV. For light polarised along b, the ε₂ of the transitions between bands is already over 1 at 0.3 eV, the lowest energy that is looked at, so no onset is given. A clear window, in which it stays under 1 just above the plasmon, is looked for only where the plasmon lies under 5 eV.", "At 633 nm, by axis, ε is 11 + 22i along a, −6.7 + 25i along b and −0.47 + 23i along c. Depending on the polarisation, it reflects 51% along a, 63% along b and 56% along c, a contrast of 12 points.", "The absorption of a small sphere of it in water has no strong, clear peak between 0.5 and 5 eV, but rises to 41 μm² per μm³ by 5 eV. The sphere's plasmon needs ε₁ near −3.5 and a small ε₂.", "From 1.71 eV to 3.24 eV, ε₁ is negative for one polarisation and positive for another, and that is the widest of several such stretches. But to count as hyperbolic it has to be larger in size than ε₂ in both, and no such range is 0.05 eV wide. Within that stretch it comes nearest at 2.00 eV, where ε is 11 + 23i along a, −6.5 + 24i along b and −0.53 + 23i along c."]}, "run_times": {"this_property": ["r²SCAN single point with independent-particle optics (8 atoms, 540 k-points, 54 empty bands): 18 min on 4 vCPUs (AMD EPYC)."]}}